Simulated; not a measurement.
{"title": "F₂ breaking the Si–N back bond of (*N)₂SiF₂, on amorphous Si₃N₄ with 4.3 F and 4.3 NH per nm² (after 1 HF), at site 1", "sort": "cleavage of a back bond", "process": "chemical etching, by neutral molecules or atoms in a vacuum, with no ions, light or solvent", "equation": "(*N)₂SiF₂ + F₂(g) → (*N)SiF₃ + *NF", "notation": "A star marks an atom that is bound to the rest of the solid, a dot a dangling bond, and (g) one molecule or atom in the gas.", "surface": "amorphous Si₃N₄ with 4.3 F and 4.3 NH per nm². The surface had already been through (*N)₃SiF + HF(g) → (*N)₂SiF₂ + *NH. Each earlier step gave the lowest such product that a search found, whatever its barrier. The values are those of this slab's site 1 alone, and a glass's other sites can differ widely, even with the same formula.", "molecules": ["F₂, fluorine"], "series": [{"series": "A molecule breaks one of a surface atom's bonds (the proton's relay: none; the surface: amorphous Si₃N₄ with 4.3 F and 4.3 NH per nm²; the site: 1; the bond: to *N (a back bond); the atom's end groups: F₂; the atom's bonds to the solid: 2; the earlier steps: 1 × HF)", "what_changes": "the etchant", "here": "F₂"}, {"series": "A molecule breaks one of a surface atom's bonds (the etchant: F₂; the proton's relay: none; the atom's end groups: F₂; the atom's bonds to the solid: 2; the earlier steps: 1 × HF; the kind of bond: one to the solid)", "what_changes": "the surface and its site, and where an atom has unlike bonds the one that breaks", "here": "amorphous Si₃N₄ with 4.3 F and 4.3 NH per nm²; site 1; (*N)₂SiF₂; bond to *N (a back bond)"}, {"series": "A molecule breaks one of a surface atom's bonds (the etchant: F₂; the proton's relay: none; the surface: amorphous Si₃N₄ with 4.3 F and 4.3 NH per nm²; the site: 1; the atom's end groups at first: F; the kind of bond: one to the solid; the earlier steps' gas: HF)", "what_changes": "the number of earlier steps on that atom", "here": "1, (*N)₂SiF₂, bond to *N (a back bond)"}], "method": {"slab": "The slab was cut from a glass that learned NEP potentials quenched from the melt, and that r²SCAN+rVV10 relaxed to zero stress. Its lower part is held, and the cut bonds there are capped with H. The learned PET-MAD-S 1.6 annealed both the glass and the slab's top, and r²SCAN+rVV10 then chose among several forms. For this record DFT relaxed all but the 39 held atoms of the slab's 97 (Si₃₁N₄₁H₁₉F₆), in a periodic cell of 10.73 by 10.87 Å at 87° (1.16 nm²) that is 22.5 Å high. The cell's sides and the held atoms' places were set beforehand, with our DFT code, another plane-wave PAW code.", "dft": "Plane-wave PAW DFT in VASP 6.6.1, with a cutoff of 500 eV, the Γ point alone, Gaussian smearing of 0.01 eV and a dipole correction. Each gas is one molecule in a box, at the same cutoff. The PAW datasets are VASP's F_GW_new, H_GW, N_GW_new and Si, whose projectors are applied in real space on slabs. Structures were converged on r²SCAN+rVV10's own forces, to 0.03 eV/Å unless a doubt says otherwise, by our optimiser, in which a learned potential only chooses the next point. Each energy is then a single point from a fresh start, with its total moment held at a whole number. Where a closed shell on a slab had orbitals that polarise easily, or a narrow gap, a start with opposed moments was tried too, and a triplet if that won, if the gap was narrow or, in r²SCAN+rVV10, if one atom had filled and empty levels close together. A molecule with a small gap was tried at other total moments. Other methods began from r²SCAN+rVV10's moments, and on a slab kept an open shell's total. The lowest state is given, and that search can miss a lower one. The values in HSE06-D3(BJ), rev-vdW-DF2 and RPBE are such single points on r²SCAN+rVV10's structures, and not those methods' own minima or saddles. RPBE has no dispersion term, so can put a state that dispersion binds, as it does a large adsorbed molecule, far too high. Short launches in RPBE start each run, seed its spins, and print the charges of r²SCAN+rVV10's orbitals, which they then hold still. Their energies and forces, of which VASP can warn, aren't used. HSE06's exact exchange is on VASP's coarser grid (PRECFOCK = Fast), which by an estimate puts about 1% of such cases off by 0.02 to 0.05 eV, or over 10% of a small value.", "search": "Paths were searched with the potential PET-MAD (PET-MAD-S 1.6, learned from r²SCAN without spin), with D3(BJ) added. From 2 choices of reacting atoms it relaxed 80 poses with the bonds half made, tried to climb from 16 of them to saddles, and drove the bonds from 26 other starts, and found 0 paths. A path, or another reaction altogether, may exist. Beside those counts, a second search from 40 new starts, with another learned potential, offered DFT no further path. Paths that begin after some other reaction were refused. That was so for 27 of the first search's tries, so another reaction may come first. Products with no other broken bond were also sought from every side of the bond. In a further try DFT led the etchant to the bond along 1 open line, which PET-MAD had helped to choose. On a line, one of the etchant's atoms was held near points 0.2 Å apart while the rest relaxed roughly, and was then let go. Saddles were sought freely from the humps of any line that ended as asked. Of 1 start, none gave the step's new bonds with no other change, and 1 took the etchant to another atom or bond.", "zero_point_terms": "They are harmonic, from the vibrations of 9 atoms at and around the reacting bonds, with all the others held. DFT's are from central differences of 0.03 Å, which soften the turning of an X–H, so that a free H₂'s or HF's reads up to about 200i cm⁻¹. "}, "known_errors": ["Where 17 saddles from the same search were set against experiments, mostly for small molecules on silicon and metals, r²SCAN+rVV10's energy from the gas was off by 0.38 eV on average (70% of their mean size), and too low in 16. Against seven measured activation energies of eliminations from silanes, halodisilanes and germanes in the gas, r²SCAN+rVV10 with zero-point terms was off by 0.18 eV on average (8%), and missed our mark on the changes between like reactions (0.28 eV off, or about 100% of their mean size). On those molecules ωB97M-V (7%) and CCSD(T) (5%) met our marks. The highest step of one atom's removal didn't predict the measured activation energies of eight whole etches of Si and SiO₂, and missed our mark. Three of those, all by halogens or their atoms, had a stage for which no path to a stable product was found, and the other five were off by 0.8 eV on average (about 80%). These checks, and any counts of repeated searches, are from calculations in our DFT code, another code. The quickest 26 of 28 steps that were searched afresh in both codes had the same sort of outcome, though in one a search found only a part of the path. Their r²SCAN+rVV10 barriers and other energies differed by a mean 0.018 eV (under 2%), and by at most 0.05 eV but for two reaction energies (0.13 and 0.28 eV), whose searches probably found different products. The other 2 weren't compared.", "In a random 44 steps with a whole barrier, a harder search from another seed moved that by a mean 0.04 eV (3%), and lowered no highest saddle by over 0.05 eV, but in two it found only a barrier 0.3 or 0.5 eV (5 or 48%) higher. Of eight with a partial or stray path, it lowered one by 1.05 eV (75% of those barriers' mean). Of 11 with no barrier, it gave a saddle in one. ", "Energies are electronic ones, extrapolated to no smearing, with no zero-point, thermal or entropy terms and no spin–orbit coupling. They hold for this slab and coverage, and the slab's size wasn't varied for this case.", "A surface that earlier steps prepared may not be in its lowest form. "], "doubts": ["In this step both of the molecule's halves form new bonds. A step in which one atom is taken and the rest escapes as a radical wasn't searched, and may be easier.", "This is one patch of 1.2 nm² of one glass, whose sites differ from each other and from other patches'. Its top has tetrahedra that share an edge, which may be unusually reactive."], "reacting_bonds": {"mechanism_searched": "The reacting Si atom gains F, and the N atom from which it parts gains F.", "where_the_product's_search_began": "directly", "bonds_to_form": ["Si71–F98", "N66–F99"], "bonds_to_break": ["F98–F99", "Si71–N66"]}, "outcome": "No path for this step was found, so the barrier is unknown. The search ended thus: “The search with the potential found no path.” The product is the lowest that a separate search with the potential found, relaxed by DFT.", "values": [{"quantity": "barrier", "definition": "No path was found.", "eV": null}, {"quantity": "reaction energy", "definition": "The energy of the surface after the step less that of the reactants apart. It's negative where the step releases energy.", "eV": {"r²SCAN+rVV10": -3.75, "HSE06-D3(BJ)": -3.57, "rev-vdW-DF2": -3.51, "RPBE": -3.24}, "agreement": "The slab's 3 methods with dispersion agree on the sign, and span 0.24 eV, or 6% of r²SCAN+rVV10's value. RPBE, without dispersion, has the same sign as r²SCAN+rVV10.", "zero_point_term_to_add_eV": {"r²SCAN+rVV10": 0.05}}], "states": {"about": "All of these are r²SCAN+rVV10's, unless a key names another method. An atom's number is its place in the cell, and a bonded neighbour is any atom within about 1.3 times the sum of the covalent radii, which at a saddle can be a mere contact. Energies count from the surface before the step, with any arriving gas far away. A slab's gap and edges are those of the whole thin slab at its k-points, surface states and underside included, so they aren't the material's own. Where a molecule has no bound empty level, its LUMO is a state of its box. The dipole is the whole cell's, and is positive where its positive end is on top. Bader's charges are from VASP's smooth valence density, in basins that critic2 found, and in tests lay up to 0.23 e from those of our DFT code (about 6% of Si's, and 10% of H's). ", "in_order": [{"state": "the surface before the step", "is": "a minimum", "lengths_Å": {"Si71–N66": 1.74}, "bonded_neighbours_Å": {"N66": "Si71 1.74, Si51 1.75, Si63 1.75", "Si71": "F95 1.58, F96 1.58, N70 1.72, N66 1.74"}, "bader_charges_e": {"N66": -2.31, "Si71": 3.19}, "gap_eV": {"r²SCAN+rVV10": 4.18, "HSE06-D3(BJ)": 5.05}, "band_edges_from_the_vacuum_eV": {"r²SCAN+rVV10": {"highest_filled": -6.28, "lowest_empty": -2.1}, "HSE06-D3(BJ)": {"highest_filled": -6.97, "lowest_empty": -1.92}}, "dipole_e_Å": -0.65}, {"state": "the arriving gas", "is": "a molecule of F₂", "lengths_Å": {"F98–F99": 1.4}, "bonded_neighbours_Å": {"F98": "F99 1.40", "F99": "F98 1.40"}, "bader_charges_e": {"F98": 0.0, "F99": 0.0}, "homo_lumo_gap_eV": {"r²SCAN+rVV10": 4.66, "HSE06-D3(BJ)": 7.13}}, {"state": "the surface after the step", "is": "a minimum", "energy_eV": -3.75, "lengths_Å": {"Si71–F98": 1.57, "N66–F99": 1.47, "F98–F99": 2.76, "Si71–N66": 3.73}, "bonded_neighbours_Å": {"N66": "F99 1.47, Si51 1.76, Si63 1.77", "Si71": "F96 1.57, F98 1.57, F95 1.58, N70 1.68", "F98": "Si71 1.57", "F99": "N66 1.47"}, "bader_charges_e": {"N66": -1.23, "Si71": 3.25, "F98": -0.84, "F99": -0.37, "sum over the atoms from the gas": -1.21}, "gap_eV": {"r²SCAN+rVV10": 3.69, "HSE06-D3(BJ)": 4.95}, "band_edges_from_the_vacuum_eV": {"r²SCAN+rVV10": {"highest_filled": -6.54, "lowest_empty": -2.85}, "HSE06-D3(BJ)": {"highest_filled": -7.22, "lowest_empty": -2.27}}, "dipole_e_Å": -0.82}]}, "structures": {"about": "Positions in Å of the reacting groups and the atoms that hold them, with the vacuum along +z. The minima and saddles are r²SCAN+rVV10's. The slab is periodic in its plane, so two bonded atoms may be printed a cell apart.", "the surface before the step": "Si51 3.70 2.44 11.60; Si63 1.44 4.16 12.38; N66 2.31 2.66 12.63; N70 2.63 -0.12 13.44; Si71 2.23 1.49 13.92; F95 3.27 1.92 15.03; F96 0.81 1.53 14.63", "the surface after the step": "Si51 3.71 2.43 11.59; Si63 1.40 4.26 12.31; N66 2.25 2.72 12.53; N70 2.70 -0.37 13.53; Si71 2.67 0.09 15.15; F95 2.62 -1.17 16.09; F96 1.40 0.95 15.52; F98 3.98 0.87 15.52; F99 2.76 2.76 13.91"}, "run_times": ["search for the lowest product with the learned potential PET-MAD and D3(BJ), 4 runs (97 to 99 atoms): 312 to 484 s each on 16 vCPUs (AMD EPYC, Intel Xeon).", "r²SCAN+rVV10 relaxation in VASP, with the learned potential PET-MAD choosing the steps, 2 runs (95 to 97 atoms): 328 to 342 s each on 16 vCPUs (AMD EPYC).", "r²SCAN+rVV10 single point in VASP, after a rough start in RPBE, 11 runs (95 to 99 atoms): 184 to 1,724 s each on 32 vCPUs (AMD EPYC, Intel Xeon).", "r²SCAN+rVV10 relaxation of a molecule in VASP, with the learned potential PET-MAD choosing the steps, 2 runs (2 atoms): 112 to 123 s each on 8 vCPUs (AMD EPYC).", "r²SCAN+rVV10 single point of a molecule in VASP, after a rough start in RPBE, 2 runs (2 atoms): 94 to 95 s each on 8 vCPUs (AMD EPYC).", "relaxations with the learned potential PET-MAD and D3(BJ) (97 atoms): 327 s on 8 vCPUs (AMD EPYC).", "search for the step's paths with the learned potential PET-MAD and D3(BJ), 2 runs (99 atoms): 4,608 to 5,587 s each on 16 vCPUs (AMD EPYC).", "starts for a second search with the learned potential PET-MAD and D3(BJ), 2 runs (99 atoms): 348 to 406 s each on 8 vCPUs (AMD EPYC, Intel Xeon).", "searches for saddles and their ends with a learned potential, and not DFT, 2 runs (99 atoms): 178 to 411 s each on one shared H100.", "r²SCAN+rVV10 relaxation in VASP, with the learned potential PET-MAD choosing the steps, 9 runs (97 to 99 atoms): 179 to 1,887 s each on 32 vCPUs (AMD EPYC).", "rev-vdW-DF2 single point of a molecule in VASP, after a rough start in RPBE (2 atoms): 82 s on 8 vCPUs (AMD EPYC).", "RPBE single point of a molecule in VASP, after a rough start in RPBE (2 atoms): 48 s on 8 vCPUs (AMD EPYC).", "HSE06-D3(BJ) single point of a molecule in VASP, after a rough start in RPBE (2 atoms): 30 s on 8 vCPUs (AMD EPYC).", "rev-vdW-DF2 single point in VASP, after a rough start in RPBE, 5 runs (97 to 99 atoms): 99 to 2,562 s each on 16 vCPUs (AMD EPYC).", "RPBE single point in VASP, after a rough start in RPBE, 5 runs (97 to 99 atoms): 85 to 318 s each on 16 vCPUs (AMD EPYC, Intel Xeon).", "HSE06-D3(BJ) single point in VASP, after a rough start in RPBE, 5 runs (97 to 99 atoms): 136 to 1,671 s each on 32 vCPUs (AMD EPYC, Intel Xeon).", "r²SCAN+rVV10 force constants by finite differences in VASP, 5 runs (97 to 99 atoms): 1,802 to 5,307 s each on 32 vCPUs (AMD EPYC, Intel Xeon).", "r²SCAN+rVV10 force constants by finite differences in VASP (2 atoms): 323 s on 8 vCPUs (AMD EPYC).", "r²SCAN+rVV10 search for saddles and their ends in VASP, with the learned potential PET-MAD choosing the steps (99 atoms): 68,362 s on 32 vCPUs (Intel Xeon).", "search for open lines to the bond with the learned potential PET-MAD and D3(BJ) (99 atoms): 1,453 s on 16 vCPUs (AMD EPYC).", "r²SCAN+rVV10 search for a direct attack in VASP, with the learned potential PET-MAD choosing the steps (99 atoms): 6,649 s on 32 vCPUs (AMD EPYC).", "search for an intact product with the learned potential PET-MAD and D3(BJ) (99 atoms): 551 s on 16 vCPUs (AMD EPYC)."]}